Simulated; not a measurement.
{"formula": "Ca3SbAs", "space_group": "Pmmn", "property": "orbital make-up of the electronic states", "method": {"name": "r²SCAN+rVV10, with Löwdin's projections of the states", "program": "our DFT code", "known_error": "In our tests on 61 crystals, our DFT code and VASP agreed within 0.05 eV on a centre and 1 point on a share nine times in ten, but another choice of orbitals often changes a share by 10 to 60% of itself, and typically moves a centre by 0.1 eV, or by 0.3 for an early metal's d and 0.7 for a metal's p."}, "notes": ["Our DFT code projects the states on free atoms' orbitals, made orthogonal by Löwdin's method, and our own script averages over energy, so counts and shares are approximate.", "A shell's centre is the mean energy of the middle 80% of its filled states, over all its element's atoms, and its marks are the means around their 10% and 90% points. Its count includes its share of the bonds, so a formally empty shell has one too.", "Energies are from the valence-band top, and states are counted down to −17 eV. A shell may have gaps between its marks, so its centre is a mean and needn't be a level. Weight in a distant band can pull a mark far out, and the centre too.", "The shares of the highest filled and the lowest empty state are means over any states that are degenerate with them. Those within 0.3 eV can differ, since a flatter band nearby can outweigh that state.", "The rest of the states lies in shells that aren't named, such as most elements' outer s, or in no orbital, as between the atoms. Most metals' empty p shells aren't projected on, so their neighbours' counts and shares take in part of that weight.", "The empty d shell of Ca is projected on for the shares, and not for the counts.", "The d shell of Ca is wide enough to take in part of the neighbours' states, so its weight in the filled states can be too high.", "These states are calculated without spin–orbit coupling, which would split Sb 5p.", "The remaining notes are on the crystal's structure and ground state.", "Without spin–orbit coupling, a narrow gap in r²SCAN+rVV10 of a compound of Sb, Te, Hg or Tl can be too wide as well as too narrow."], "values": {"filled_shells": {"Sb 5s": {"electrons_per_atom": 1.8, "centre_eV": -8.26, "lower_mark_eV": -8.5, "upper_mark_eV": -7.4}, "Sb 5p": {"electrons_per_atom": 4.9, "centre_eV": -1.32, "lower_mark_eV": -2.6, "upper_mark_eV": -0.5}, "As 4s": {"electrons_per_atom": 1.8, "centre_eV": -9.74, "lower_mark_eV": -9.9, "upper_mark_eV": -9.1}, "As 4p": {"electrons_per_atom": 5.0, "centre_eV": -1.62, "lower_mark_eV": -2.7, "upper_mark_eV": -0.8}}, "shares_within_0.3_eV_of_the_valence_band_top_percent": {"Sb 5p": 48, "As 4p": 28, "Ca 3d": 21, "the rest": 3}, "shares_within_0.3_eV_of_the_conduction_band_bottom_percent": {"Ca 3d": 71, "As 4p": 2, "Sb 5p": 2, "the rest": 24}, "shares_of_the_highest_filled_state_percent": {"Sb 5p": 41, "As 4p": 35, "Ca 3d": 22, "the rest": 2}, "shares_of_the_lowest_empty_state_percent": {"Ca 3d": 66, "Sb 5p": 7, "the rest": 27}}, "structure": {"origin_choice": 2, "cell": {"a": 4.525, "b": 7.194, "c": 9.097}, "sites": [["Ca", "2a", 0.25, 0.25, 0.0707], ["Ca", "4e", 0.25, 0.0124, 0.6632], ["Sb", "2b", 0.25, 0.75, 0.1505], ["As", "2a", 0.25, 0.25, 0.3941]], "relaxed_in": "r²SCAN+rVV10", "starting_structure": "a calculated one from the Alexandria database"}, "ground_state": {"method": "r²SCAN+rVV10", "program": "our DFT code", "energy_above_hull_meV_per_atom": 6, "magnetic_order": "none"}, "run_times": {"this_property": ["Our DFT code, r²SCAN+rVV10 single point with density of states, 2 runs (10 atoms, 72 k-points, 576-point k-mesh for the density of states): 42 s each on 16 vCPUs (AMD EPYC).", "Of these, the runs added for the analysis of the shells (methods run: r²SCAN+rVV10) used 11 vCPU-minutes.", "Of these, the runs added for the analysis of the band edges (methods run: r²SCAN+rVV10) used 11 vCPU-minutes.", "A calculation may also rest on runs that weren't added for it."]}}